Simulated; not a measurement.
{"formula": "SnS2", "space_group": "P-3m1", "property": "the optical frequencies, with the atoms that move in each", "method": {"name": "lattice dynamics at Γ, starting from the crystal as relaxed in BEEF-vdW", "program": "VASP 6.6.1", "run_in": "BEEF-vdW", "as_run": ["VASP calculated the vibrations at Γ from displacements in BEEF-vdW, for the relaxed crystal."], "in_general": "The harmonic frequencies at the zone centre of the primitive cell are calculated in the ground state's own method and magnetic order, for a metal or an insulator. They leave out the longitudinal shift, anharmonicity and the rest of the zone, so they can't show that a crystal is stable. Against 15 or more crystals' measurements, r²SCAN's and HSE06's highest frequency was typically 2 or 3% off, more if soft. Our DFT code gives the force constants, or VASP the forces on displaced atoms, from which our own scripts take them. The scripts impose the crystal's symmetry and the acoustic sum rule, and find the modes."}, "notes": ["VASP calculated the vibrations at Γ from displacements in BEEF-vdW, for the relaxed crystal."], "values": {"lowest_optical_vibration_at_Γ_in_cm⁻¹": 189, "highest_vibration_at_Γ_without_the_longitudinal_shift_in_cm⁻¹": 328}, "structure": {"cell": {"a": 3.72, "c": 6.413}, "sites": [["Sn", "1a", 0, 0, 0], ["S", "2d", "1/3", "2/3", 0.2303]], "relaxed_in": "BEEF-vdW", "starting_structure": "a measured one from the Crystallography Open Database"}, "notes_on_the_results": {"notes": ["Optical vibrations at Γ in cm⁻¹, each with the element that has the largest share of its kinetic energy: 189 (×2, 65% S), 190 (×2, 100% S), 295 (100% S), 328 (65% S). In a polar crystal these are the transverse frequencies.", "Each element's frequency in cm⁻¹, if one of its atoms moved in every primitive cell, all in step, with the other atoms held, as a root mean square over sites and directions: Sn 145 and S 214. That leaves out the forces between an atom and its own copies, the nearest 3.7 Å away, so an atom that moved alone could be far faster. The root mean square of all the frequencies at Γ, with the three acoustic ones as zero, is 194 cm⁻¹."]}, "run_times": {"this_calculation": ["VASP, BEEF-vdW forces in one displaced cell for Γ phonons, 3 runs (3 atoms, 243 k-points): 41 to 70 s each on 16 vCPUs (AMD EPYC), summing to 2.6 min."]}}